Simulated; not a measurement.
{"material": "amorphous Nb₀.₆Ge₀.₄O₂.₃ on Si", "family": "amorphous insulators on silicon, germanium and other cubic channels", "design": {"channel": "Si", "host": "Nb", "guest": "Ge", "share": 0.4, "nitrogen": 0}, "what": "one cell of amorphous Nb₀.₆Ge₀.₄O₂.₃", "formula": "Nb18Ge12O69", "method": "Quenched from the melt with the learned potential PET-MAD, which also gave the vibrations, and relaxed with its cell in r²SCAN (our DFT code). The gap with vibrations is from one snapshot, so its difference from the gap at rest is noisy. A gap is at Γ. It passes over one filled level for every 20 anions, and up to as many empty ones that are spread over fewer than ten atoms. Our DFT code is version 0.2.0, and VASP is version 6.6.1, in our patched build r10. PET-MAD gives forces in two ways, as the gradient of its energy and by a quicker direct prediction, which needn't agree with it. This cell was quenched with the gradient, and the glasses in the method's own check against measurements with the direct forces. The optical permittivity is from r²SCAN in VASP.", "check_against_measurements": {"summary": "This method failed its check, against internal photoemission from one group on 12 channels and photoemission from seven groups on silicon. Between channels, a change in the insulator's conduction edge over the channel's valence edge was 0.68 eV off (root mean square), where 0.5 was allowed and predicting no change gives 0.70. A change of insulator was 0.69 eV off for electrons, against 0.64, and 0.87 for holes, against 0.92. Without silica, both were about twice as far off as predicting no change. Against internal photoemission, the conduction edges of insulators other than silica lay 0.5 eV too low on silicon, on average, and 0.5 eV too high on germanium. Barriers for holes were 0.7 eV too high on average, and Al₂O₃'s and HfO₂'s on silicon 0.9 to 2.3 eV too high. Nine of the alloy channels weren't compared, SiGe among them. The channel's gap, which the barrier for electrons subtracts, is unchecked, as are the density, the permittivity and the bonds.", "properties": {}}, "caveats": ["By our own rule, a cell is partly crystallised if its cations' strongest Bragg peak is over half a perfect crystal's. Glassy ones have 0.15 to 0.4 of it, and some lie between.", "The hybrid's gaps of these glasses can miss those of real films by about 2 eV either way. Silica's is 9.9 eV against a measured 8.9 (Afanas'ev and Stesmans, 2000)."], "quench_ps": 13.8, "partly_crystallised": false, "density_g_cm3": 3.699, "optical_permittivity_zz": 3.342, "gap_ev": {"r2scan": 3.794, "hse06": 4.869, "dielectric_dependent_pbe0": 6.102, "dielectric_dependent_pbe0_with_vibrations": 5.876}, "cations": {"Ge": {"anions_around": 4.25, "median_bond_angstrom": 1.753}, "Nb": {"anions_around": 5.0, "median_bond_angstrom": 1.93}}, "largest_force_left_ev_angstrom": 0.031, "structure_from_learned_potential": {"lattice_angstrom": [[11.779, 0.0, 0.0], [0.0, 11.779, 0.0], [0.0, 0.0, 11.779]], "sites_fractional": [["O", 0.4075, 0.4311, 0.3126], ["Ge", 0.9664, 0.2687, 0.6212], ["Nb", 0.6709, 0.6591, 0.7101], ["Ge", 0.9735, 0.3353, 0.2166], ["O", 0.9731, 0.3738, 0.7308], ["O", 0.5256, 0.3916, 0.9049], ["O", 0.2555, 0.4253, 0.5132], ["Ge", 0.5306, 0.6817, 0.4335], ["Ge", 0.9347, 0.7767, 0.7184], ["O", 0.1188, 0.4716, 0.9221], ["O", 0.6222, 0.3172, 0.6855], ["O", 0.6262, 0.5252, 0.0755], ["Nb", 0.3906, 0.2159, 0.1175], ["Nb", 0.5498, 0.4791, 0.2099], ["O", 0.751, 0.7699, 0.3364], ["O", 0.4338, 0.2795, 0.5573], ["O", 0.2506, 0.3603, 0.7344], ["O", 0.8748, 0.2239, 0.298], ["Nb", 0.2687, 0.2726, 0.5771], ["O", 0.4336, 0.0888, 0.0282], ["Nb", 0.4394, 0.8094, 0.8217], ["Ge", 0.1704, 0.1903, 0.3161], ["O", 0.6701, 0.0906, 0.6452], ["O", 0.3463, 0.6667, 0.3024], ["O", 0.3547, 0.5261, 0.8751], ["O", 0.3099, 0.2925, 0.9841], ["O", 0.6152, 0.9581, 0.283], ["O", 0.9437, 0.6447, 0.3449], ["O", 0.5471, 0.9225, 0.884], ["Nb", 0.7848, 0.363, 0.3889], ["O", 0.5343, 0.7644, 0.7078], ["O", 0.4562, 0.7108, 0.9388], ["Nb", 0.0168, 0.9678, 0.9093], ["O", 0.8599, 0.9799, 0.2746], ["O", 0.7166, 0.1485, 0.0911], ["O", 0.8954, 0.5076, 0.9481], ["O", 0.0467, 0.6576, 0.088], ["Nb", 0.817, 0.0358, 0.606], ["O", 0.3562, 0.9786, 0.8267], ["O", 0.1437, 0.7702, 0.2833], ["O", 0.5305, 0.1661, 0.8224], ["O", 0.0852, 0.9531, 0.0364], ["Nb", 0.8109, 0.6649, 0.4427], ["O", 0.0844, 0.3107, 0.3134], ["O", 0.7688, 0.5109, 0.4511], ["O", 0.4316, 0.5896, 0.4975], ["Ge", 0.4769, 0.051, 0.8942], ["O", 0.2939, 0.7686, 0.7523], ["O", 0.076, 0.0756, 0.3031], ["Ge", 0.7439, 0.9184, 0.343], ["O", 0.7439, 0.2863, 0.8894], ["O", 0.8889, 0.3297, 0.5106], ["Nb", 0.8984, 0.5, 0.7847], ["O", 0.9233, 0.0833, 0.4874], ["O", 0.5722, 0.6077, 0.3087], ["O", 0.985, 0.8205, 0.8576], ["O", 0.1063, 0.2418, 0.5893], ["O", 0.6488, 0.6798, 0.5302], ["O", 0.9781, 0.6242, 0.7461], ["Nb", 0.321, 0.517, 0.4024], ["O", 0.8896, 0.1617, 0.6863], ["O", 0.0622, 0.7987, 0.6385], ["O", 0.6732, 0.2495, 0.4579], ["O", 0.7454, 0.9476, 0.4868], ["O", 0.8708, 0.7189, 0.5713], ["Nb", 0.821, 0.196, 0.0027], ["Nb", 0.2888, 0.7951, 0.3624], ["Nb", 0.4767, 0.0083, 0.348], ["O", 0.2426, 0.9499, 0.6139], ["O", 0.7837, 0.7417, 0.7724], ["Ge", 0.0235, 0.5252, 0.0223], ["O", 0.6071, 0.5928, 0.8318], ["O", 0.4542, 0.1283, 0.2541], ["Ge", 0.6071, 0.2959, 0.8305], ["O", 0.2454, 0.7453, 0.5074], ["Ge", 0.2062, 0.8073, 0.6382], ["O", 0.8887, 0.0664, 0.9363], ["Ge", 0.2487, 0.0361, 0.7335], ["O", 0.3252, 0.9455, 0.3196], ["O", 0.2596, 0.192, 0.4333], ["Nb", 0.2604, 0.4046, 0.8804], ["O", 0.1702, 0.5428, 0.3288], ["O", 0.6544, 0.3878, 0.2857], ["O", 0.4953, 0.3245, 0.1374], ["O", 0.5035, 0.0723, 0.4862], ["O", 0.8744, 0.4303, 0.2742], ["O", 0.4677, 0.8159, 0.4141], ["Nb", 0.5779, 0.2073, 0.571], ["O", 0.8763, 0.921, 0.6915], ["O", 0.3103, 0.1582, 0.6887], ["O", 0.4187, 0.5293, 0.0984], ["Nb", 0.0697, 0.6329, 0.2507], ["Nb", 0.4995, 0.5434, 0.9656], ["Ge", 0.933, 0.0921, 0.3406], ["O", 0.9397, 0.2736, 0.0836], ["O", 0.0484, 0.4601, 0.1541], ["O", 0.25, 0.202, 0.1919], ["O", 0.1218, 0.0414, 0.8067], ["O", 0.7687, 0.5204, 0.6987]]}, "structure_after_r2scan": {"lattice_angstrom": [[11.771, -0.028, -0.463], [-0.028, 12.017, 0.002], [-0.463, 0.002, 11.596]], "sites_fractional": [["O", 0.3848, 0.448, 0.3083], ["Ge", 0.9707, 0.2672, 0.622], ["Nb", 0.6744, 0.6588, 0.7102], ["Ge", 0.9649, 0.3446, 0.2148], ["O", 0.9831, 0.3749, 0.729], ["O", 0.5577, 0.3844, 0.917], ["O", 0.2614, 0.4199, 0.514], ["Ge", 0.5208, 0.6851, 0.4355], ["Ge", 0.9449, 0.7753, 0.7105], ["O", 0.1331, 0.4861, 0.9296], ["O", 0.6184, 0.3107, 0.6898], ["O", 0.6246, 0.5293, 0.0946], ["Nb", 0.3744, 0.2157, 0.119], ["Nb", 0.5271, 0.4837, 0.2129], ["O", 0.7299, 0.7773, 0.3336], ["O", 0.4311, 0.2691, 0.5565], ["O", 0.2388, 0.3588, 0.7315], ["O", 0.8593, 0.2298, 0.2974], ["Nb", 0.2677, 0.2684, 0.5755], ["O", 0.4305, 0.0948, 0.0341], ["Nb", 0.4548, 0.8103, 0.8352], ["Ge", 0.1569, 0.1913, 0.3086], ["O", 0.681, 0.0944, 0.6498], ["O", 0.3268, 0.6718, 0.2999], ["O", 0.3767, 0.5089, 0.8556], ["O", 0.305, 0.2916, 0.9763], ["O", 0.594, 0.9601, 0.2792], ["O", 0.9212, 0.6527, 0.3264], ["O", 0.5561, 0.9187, 0.9209], ["Nb", 0.7774, 0.3635, 0.3841], ["O", 0.5464, 0.7696, 0.7224], ["O", 0.4741, 0.7001, 0.9411], ["Nb", 0.0406, 0.9549, 0.9086], ["O", 0.8386, 0.9869, 0.2731], ["O", 0.7269, 0.1281, 0.0654], ["O", 0.9037, 0.5131, 0.9333], ["O", 0.0492, 0.6627, 0.0864], ["Nb", 0.8228, 0.0375, 0.6088], ["O", 0.3775, 0.9802, 0.8255], ["O", 0.1237, 0.7791, 0.292], ["O", 0.5523, 0.1552, 0.839], ["O", 0.1208, 0.9369, 0.0362], ["Nb", 0.802, 0.6678, 0.4327], ["O", 0.0793, 0.3145, 0.315], ["O", 0.7715, 0.5156, 0.4428], ["O", 0.4273, 0.595, 0.5022], ["Ge", 0.4926, 0.0492, 0.9138], ["O", 0.3051, 0.7739, 0.7604], ["O", 0.0547, 0.0842, 0.2944], ["Ge", 0.7281, 0.9229, 0.3404], ["O", 0.7674, 0.2746, 0.8808], ["O", 0.883, 0.3312, 0.5136], ["Nb", 0.9075, 0.5022, 0.7695], ["O", 0.9187, 0.0876, 0.4882], ["O", 0.5563, 0.6114, 0.3118], ["O", 0.0036, 0.8105, 0.8552], ["O", 0.1043, 0.241, 0.5787], ["O", 0.6468, 0.681, 0.5324], ["O", 0.9875, 0.6232, 0.7317], ["Nb", 0.3073, 0.523, 0.4087], ["O", 0.9053, 0.1596, 0.6914], ["O", 0.0691, 0.8035, 0.6347], ["O", 0.6698, 0.2495, 0.4586], ["O", 0.739, 0.9545, 0.4864], ["O", 0.8751, 0.7259, 0.5596], ["Nb", 0.8391, 0.1766, 0.994], ["Nb", 0.2792, 0.7978, 0.3643], ["Nb", 0.4633, 0.0078, 0.3508], ["O", 0.2514, 0.9502, 0.6118], ["O", 0.7973, 0.7355, 0.766], ["Ge", 0.0313, 0.532, 0.0196], ["O", 0.6188, 0.5883, 0.8336], ["O", 0.4353, 0.1297, 0.2628], ["Ge", 0.6223, 0.2856, 0.8367], ["O", 0.2488, 0.7462, 0.5122], ["Ge", 0.2132, 0.8114, 0.6405], ["O", 0.9159, 0.0523, 0.9379], ["Ge", 0.2612, 0.0347, 0.7341], ["O", 0.3117, 0.9447, 0.3185], ["O", 0.2514, 0.1866, 0.4312], ["Nb", 0.2626, 0.4093, 0.8761], ["O", 0.1495, 0.5554, 0.3477], ["O", 0.636, 0.392, 0.2947], ["O", 0.4748, 0.3241, 0.1523], ["O", 0.502, 0.0663, 0.4935], ["O", 0.8606, 0.4294, 0.2669], ["O", 0.4598, 0.8172, 0.4174], ["Nb", 0.5799, 0.2036, 0.5689], ["O", 0.885, 0.919, 0.6911], ["O", 0.3101, 0.1619, 0.6973], ["O", 0.4164, 0.5177, 0.08], ["Nb", 0.0545, 0.6433, 0.2529], ["Nb", 0.5192, 0.5352, 0.9593], ["Ge", 0.9163, 0.0989, 0.339], ["O", 0.9442, 0.2673, 0.0868], ["O", 0.0356, 0.4682, 0.1558], ["O", 0.2317, 0.2041, 0.1847], ["O", 0.1385, 0.0275, 0.8057], ["O", 0.768, 0.522, 0.6886]]}, "run_times": ["r²SCAN and HSE06 on the channel's crystal in our DFT code (8 atoms): 26 s on 16 vCPUs (Intel Xeon).", "melt and quench of the insulator on the channel with PET-MAD, 10 runs (213 atoms): 1,018 to 1,329 s each on 16 vCPUs (AMD EPYC).", "r²SCAN relaxation of the stack in our DFT code, 10 runs (213 atoms): 157 to 333 s each on 16 vCPUs (AMD EPYC, Intel Xeon).", "melt, quench and vibrations of the glass with PET-MAD, on its energy's gradient, 6 runs (99 atoms): 3,413 to 4,189 s each on 4 vCPUs (AMD EPYC).", "r²SCAN relaxation of the glass in our DFT code, 6 runs (99 atoms): 211 to 342 s each on 16 vCPUs (AMD EPYC, Intel Xeon).", "levels of the glass in our DFT code, once with HSE06 and twice with dielectric-dependent PBE0, 6 runs (99 atoms): 246 to 1,143 s each on 16 vCPUs (AMD EPYC, Intel Xeon)."]}